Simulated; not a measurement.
{"formula": "AlAs", "space_group": "F-43m", "property": "point defect", "of": {"defect": "Si on Al's site"}, "method": {"name": "HSE06 supercell at one k-point, with the atoms relaxed from where r²SCAN left them after a search in PBEsol, and corrected for its size, with r²SCAN's changes of energy in a larger supercell of 128 atoms", "program": "VASP 6.6.1, with our DFT code for the band gap and the permittivities, and pydefect 0.10.1 for the correction", "known_error": "Twenty donors' levels were 0.13 eV from measured ones on average, but the eight deeper than 0.1 eV were 0.3 off and the worst 1.2; those tests had no larger supercell and no relaxation in the hybrid."}, "notes": ["A DX centre isn't ruled out, since the search has missed that deep state of charge −1 in other such donors. Only the nearest neighbours are listed, so longer bonds may be left out.", "A shallow level's depth isn't the hybrid's own, since the model takes its mass and permittivity from the study in r²SCAN.", "The remaining notes are on the crystal's structure and ground state.", "The gap in r²SCAN is typically 20 to 30% too narrow, by our tests."], "caution": "Some of these results are doubtful; see the notes after them.", "values": {"host_band_gap_eV": 2.09, "stable_charges": [1, 0], "further_charges_may_be_stable": true, "transition_levels": [{"charges": "+1/0", "above_valence_band_eV": 2.05, "below_conduction_band_eV": 0.04, "kind": "shallow donor"}]}, "measured": ["Measured on AlAs (F-43m): defect level below the conduction band 0.07 eV (for Si, donor, approximate).", "Measured on AlAs (F-43m): defect level below the conduction band 70 meV (for Si, donor, approximate value, photoluminescence and cathodoluminescence).", "Measured on AlAs (F-43m): defect level below the conduction band 0.07 eV (for Si, donor)."], "structure": {"cell": {"a": 5.678}, "sites": [["Al", "4a", 0, 0, 0], ["As", "4c", 0.25, 0.25, 0.25]], "relaxed_in": "r²SCAN", "starting_structure": "a measured one from the Crystallography Open Database"}, "ground_state": {"method": "r²SCAN", "program": "our DFT code", "energy_above_hull_meV_per_atom": 0, "magnetic_order": "none"}, "notes_on_the_results": {"notes": ["Charges from +1 to −3 were calculated, in a supercell of 54 atoms whose images lie 12.0 Å apart. There, at one mean-value k-point, away from Γ, VASP relaxed 15 defect structures with PBEsol, and then, with r²SCAN, the best at each charge that the defect held. A relaxation stops, often at its first step in the second functional, once it is predicted to gain under 4 meV more in the first or 8 meV in the second, and that gain is counted. One that runs out of steps may have up to 50 meV left. The size correction (after Kumagai and Oba) uses a static permittivity of 10.2.", "VASP then relaxed the perfect cell and six of the defect's structures in HSE06, on the same lattice. The perfect cell's atoms hardly moved. The valence-band top is the perfect cell's highest level, moved by r²SCAN's step from its k-point to the true top, and the gap of 2.1 eV is HSE06's by our DFT code.", "With r²SCAN, VASP also relaxed the states that are stable or nearly so in a larger supercell, of 128 atoms whose images lie 16.1 Å apart, and corrected them likewise. That changed their energies by −0.03 eV at +1, +0.09 eV at 0 and −0.01 eV at −1. HSE06 wasn't run in that cell, and its energies at those charges are given the same changes. A still larger cell might move a level by up to as much again, either way.", "As the Fermi level rises through the gap, the defect's charge goes from +1 to 0. (+1/0) is shallow: no deeper state of its electron was found, and a hydrogen-like model with a calculated band mass of 0.33 free-electron masses binds it by roughly 0.043 eV. No negative state was found to be stable in the gap (but no starting structure put a second electron into the first one's distortion).", "Counting from the valence-band top, the study from r²SCAN's energies, in the same gap, has (+1/0) at 1.94 eV. That study's energy at a charge of 0 isn't plain r²SCAN's, whose self-interaction tends to spread a carrier. The trapped electron's energy is taken from its orbital, as calculated in the same structure without that carrier. Not all of that study's levels are settled.", "At a charge of +1, it has 4 As at 2.41 Å, where Al had 4 As at 2.46 Å.", "At a charge of −1 it can rearrange, but the best such structure that was found misses being stable by 0.22 eV where it comes nearest: it has 3 As at 2.41 Å, where Al had 4 As at 2.46 Å, and lies 1.4 Å off the site.", "The defect's own relaxation in HSE06 gained 0.00 eV at +1, 0.01 eV at 0 and 0.00 eV at −1.", "These further numbers aren't settled. States at a charge of −2 and −3 aren't counted, since a carrier is held only weakly or loosely, and a distortion that wasn't calculated might trap it. If they are counted, then by HSE06's own states, at +1, 0, −1, −2 and −3, the uncounted state at a charge of −3 misses being stable by 2.26 eV, and the uncounted state at a charge of −2 misses being stable by 1.07 eV. The energy of so spread an electron depends on the cell. At its one k-point, the perfect crystal's lowest empty level lies 0.64 eV above the conduction-band bottom, and the electron gains up to 0.11 eV by exchange with itself."]}, "run_times": {"this_property": ["Our DFT code, r²SCAN single point (2 atoms, 6×6×6 k-mesh): 4 s on 4 vCPUs (AMD EPYC).", "Our DFT code, HSE06 single point with band energies (2 atoms, 6×6×6 k-mesh, bands at 1 k-point): 5 s on 16 vCPUs (AMD EPYC).", "Our DFT code, r²SCAN single point with band energies (2 atoms, 7×7×7 k-mesh, bands at 4 k-points): 5 s on 4 vCPUs (AMD EPYC).", "Our DFT code, r²SCAN DFPT Γ-point phonons, permittivity and Born charges with their ground state (2 atoms, 7×7×7 k-mesh, 7×7×7 k-mesh for the density and further k-points of its own for the field's response): 6 s on 4 vCPUs (AMD EPYC).", "pydefect, finite-size charge corrections, 27 runs: 2 to 3 s each on 4 vCPUs (Intel Xeon), summing to 57 s.", "Its runs, timed or not, include those on the perfect crystal, and the semilocal search for the defect's structures."]}}